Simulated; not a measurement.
{"formula": "HfTi5Sn3", "space_group": "P6_3/mcm", "property": "electric field gradients and quadrupole couplings", "method": {"name": "r²SCAN", "program": "dft", "known_error": "In our tests on 74 crystals, none a known magnet or with a U, 83 quadrupole couplings lay typically 10% from the measured ones, but small ones can be far off, and in four salts with nearly degenerate d orbitals Fe's Mössbauer splittings were mostly 1.6 to 3 times too large."}, "notes": ["The gradients are for atoms at rest. Vzz is the tensor's principal value of largest size. A coupling is the size of eQVzz/h, for the isotope's tabulated quadrupole moment Q (Stone, IAEA, INDC(NDS)-0833, 2021). A site's number counts its element's sites in the structure's order.", "Spin–orbit coupling is left out, which can move the gradients at and beside Hf and Sn. In our tests it moved some heavy elements' by next to nothing, and Bi's in Bi₂Se₃ by over half.", "The remaining notes are on the crystal's structure and ground state.", "r²SCAN can give a metal moments that are too large, or that the real one lacks, and can choose the wrong order."], "caution": "Some of these results are doubtful; see the notes after them.", "structure": {"cell": {"a": 8.276, "c": 5.695}, "sites": [["Hf", "2b", 0, 0, 0], ["Ti", "4d", "1/3", "2/3", 0], ["Ti", "6g", 0.3337, 0, 0.25], ["Sn", "6g", 0.663, 0, 0.25]], "relaxed_in": "r²SCAN", "starting_structure": "a calculated one from the Alexandria database"}, "values": {"sites": {"Hf": {"Vzz_1e21_V_per_m2": 4.73, "asymmetry": 0.0, "isotope": "177Hf", "quadrupole_coupling_size_MHz": 385, "highest_NQR_line_MHz": 82.5}, "Ti1": {"Vzz_1e21_V_per_m2": -1.06, "asymmetry": 0.0, "Vzz_axis": "along c (towards a neighbouring Ti)", "isotope": "49Ti", "quadrupole_coupling_size_MHz": 6.36, "highest_NQR_line_MHz": 1.36}, "Ti2": {"Vzz_1e21_V_per_m2": 4.69, "asymmetry": 0.24, "Vzz_axis": "along c (towards a neighbouring Sn)", "isotope": "49Ti", "quadrupole_coupling_size_MHz": 28.0, "highest_NQR_line_MHz": 5.96}, "Sn": {"Vzz_1e21_V_per_m2": 4.33, "asymmetry": 0.5}}}, "ground_state": {"method": "r²SCAN", "program": "dft", "energy_above_hull_meV_per_atom": 30, "magnetic_order": "antiferromagnetic"}, "notes_on_the_results": {"notes": ["At Hf and Sn, a coarser mesh of k-points may change the gradient by up to a quarter, or by 0.04 × 10²¹ V/m² where it is small.", "The gradients are those of the magnetic state, whose order, uneven filling of the orbitals or slight distortion can give a site a gradient or an asymmetry that the structure's symmetry forbids. Where it makes a site's atoms differ, the largest is given. Vzz runs from +4.20 to +4.69 at Ti2 and from −3.51 to +4.33 at Sn. An NQR line leaves out the hyperfine field of that order, which would split it.", "The remaining notes are on the crystal's structure and ground state.", "In its magnetic order, a distortion shifts atoms by up to 0.02 Å, which is averaged out in the structure that is given."]}, "run_times": {"this_property": ["r²SCAN single point with electric field gradients, 2 runs (36 atoms, spin-polarised): 3.8 min (100 k-points) and 4.8 min (245 k-points) on 16 vCPUs (Intel Xeon)."]}}